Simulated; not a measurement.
{"formula": "Hf3MoMn8", "space_group": "P1", "property": "electric field gradients and quadrupole couplings", "method": {"name": "r²SCAN", "program": "dft", "known_error": "In our tests on 74 crystals, none a known magnet or with a U, 83 quadrupole couplings lay typically 10% from the measured ones, but small ones can be far off, and in four salts with nearly degenerate d orbitals Fe's Mössbauer splittings were mostly 1.6 to 3 times too large."}, "notes": ["The gradients are for atoms at rest. Vzz is the tensor's principal value of largest size. A coupling is the size of eQVzz/h, for the isotope's tabulated quadrupole moment Q (Stone, IAEA, INDC(NDS)-0833, 2021). A site's number counts its element's sites in the structure's order.", "Spin–orbit coupling is left out, which can move the gradients at and beside Hf. In our tests it moved some heavy elements' by next to nothing, and Bi's in Bi₂Se₃ by over half.", "The gradients are those of the magnetic state, whose order, uneven filling of the orbitals or slight distortion can give a site a gradient or an asymmetry that the structure's symmetry forbids. Where it makes a site's atoms differ, the largest is given. An NQR line leaves out the hyperfine field of that order, which would split it.", "The remaining notes are on the crystal's structure and ground state.", "A non-collinear magnetic order, of which none was calculated, may be lower.", "r²SCAN can give a metal moments that are too large, or that the real one lacks, and can choose the wrong order.", "r²SCAN's large moments on Mn made several metals' volumes over 5% too large in our tests."], "caution": "Some of these results are doubtful; see the notes after them.", "values": {"sites": {"Hf1": {"Vzz_1e21_V_per_m2": 5.98, "asymmetry": 0.23, "isotope": "177Hf", "quadrupole_coupling_size_MHz": 488, "highest_NQR_line_MHz": 104}, "Hf2": {"Vzz_1e21_V_per_m2": 2.75, "asymmetry": 0.6, "isotope": "177Hf", "quadrupole_coupling_size_MHz": 224, "highest_NQR_line_MHz": 46.3}, "Hf3": {"Vzz_1e21_V_per_m2": 4.87, "asymmetry": 0.61, "isotope": "177Hf", "quadrupole_coupling_size_MHz": 397, "highest_NQR_line_MHz": 81.7}, "Mo": {"Vzz_1e21_V_per_m2": -2.29, "asymmetry": 0.87, "isotope": "95Mo", "quadrupole_coupling_size_MHz": 1.22, "highest_NQR_line_MHz": 0.329}, "Mn1": {"Vzz_1e21_V_per_m2": 1.03, "asymmetry": 0.59, "Vzz_axis": "at 55° to its shortest bond (to Mn)", "isotope": "55Mn", "quadrupole_coupling_size_MHz": 8.2, "highest_NQR_line_MHz": 2.32}, "Mn2": {"Vzz_1e21_V_per_m2": -1.38, "asymmetry": 0.92, "Vzz_axis": "at 79° to its shortest bond (to Mn)", "isotope": "55Mn", "quadrupole_coupling_size_MHz": 11.0, "highest_NQR_line_MHz": 2.94}, "Mn3": {"Vzz_1e21_V_per_m2": -0.77, "asymmetry": 0.44, "Vzz_axis": "at 84° to its shortest bond (to Mn)", "isotope": "55Mn", "quadrupole_coupling_size_MHz": 6.12, "highest_NQR_line_MHz": 1.77}, "Mn4": {"Vzz_1e21_V_per_m2": -1.24, "asymmetry": 0.63, "Vzz_axis": "at 31° to its shortest bond (to Mn)", "isotope": "55Mn", "quadrupole_coupling_size_MHz": 9.92, "highest_NQR_line_MHz": 2.79}, "Mn5": {"Vzz_1e21_V_per_m2": 0.81, "asymmetry": 0.79, "Vzz_axis": "at 67° to its shortest bond (to Mn)", "isotope": "55Mn", "quadrupole_coupling_size_MHz": 6.5, "highest_NQR_line_MHz": 1.78}, "Mn6": {"Vzz_1e21_V_per_m2": 1.28, "asymmetry": 0.91, "Vzz_axis": "at 48° to its shortest bond (to Mn)", "isotope": "55Mn", "quadrupole_coupling_size_MHz": 10.2, "highest_NQR_line_MHz": 2.74}, "Mn7": {"Vzz_1e21_V_per_m2": -1.38, "asymmetry": 0.45, "Vzz_axis": "at 77° to its shortest bond (to Mn)", "isotope": "55Mn", "quadrupole_coupling_size_MHz": 11.0, "highest_NQR_line_MHz": 3.18}, "Mn8": {"Vzz_1e21_V_per_m2": 1.39, "asymmetry": 0.59, "Vzz_axis": "at 90° to its shortest bond (to Mn)", "isotope": "55Mn", "quadrupole_coupling_size_MHz": 11.1, "highest_NQR_line_MHz": 3.14}}}, "structure": {"cell": {"a": 5.045, "b": 5.066, "c": 8.68, "alpha": 74.27, "beta": 73.58, "gamma": 60.45}, "sites": [["Hf", "1a", 0, 0, 0], ["Hf", "1a", 0.1512, 0.1311, 0.622], ["Hf", "1a", 0.53, 0.51, 0.4822], ["Mo", "1a", 0.6211, 0.6257, 0.1185], ["Mn", "1a", 0.0721, 0.5702, 0.8084], ["Mn", "1a", 0.0748, 0.5702, 0.3043], ["Mn", "1a", 0.0762, 0.0698, 0.3028], ["Mn", "1a", 0.3101, 0.3218, 0.0564], ["Mn", "1a", 0.5743, 0.0697, 0.3051], ["Mn", "1a", 0.5751, 0.0686, 0.8098], ["Mn", "1a", 0.5757, 0.5711, 0.8102], ["Mn", "1a", 0.8388, 0.8173, 0.5571]], "relaxed_in": "r²SCAN", "starting_structure": "a calculated one from the Alexandria database"}, "ground_state": {"method": "r²SCAN", "program": "dft", "energy_above_hull_meV_per_atom": 67, "magnetic_order": "ferrimagnetic", "kind_of_order_is_decided_in_this_method": false}, "notes_on_the_results": {"notes": ["By Löwdin's projections, Mn2's d orbitals hold 5.70 electrons, and dxy + dx²−y² − (dxz + dyz)/2 − dz² is −0.05, with z along the axis of Vzz; Mn7's d orbitals hold 5.67 electrons, and dxy + dx²−y² − (dxz + dyz)/2 − dz² is −0.07, with z along the axis of Vzz; Mn8's d orbitals hold 5.70 electrons, and dxy + dx²−y² − (dxz + dyz)/2 − dz² is +0.07, with z along the axis of Vzz. These counts move charge from anions to cations, so they compare only between sites with like neighbours, and to about 0.03 electron. A positive imbalance makes Vzz more positive, but uneven p orbitals, which aren't counted, often outweigh it.", "At Hf1, Hf2, Hf3 and Mo, a coarser mesh of k-points may change the gradient by up to a quarter, or by 0.04 × 10²¹ V/m² where it is small.", "Where the asymmetry is near 1, Vzz's sign and axis say little.", "The remaining notes are on the crystal's structure and ground state.", "The crystal's relaxation began in space group R3m with 12 atoms in the primitive cell, and didn't keep that symmetry.", "The magnetic order is undecided, since the lowest states are too close to rank with confidence."]}, "run_times": {"this_property": ["r²SCAN single point with electric field gradients, 2 runs (12 atoms, spin-polarised): 6.0 min (500 k-points) and 9.3 min (1,092 k-points) on 16 vCPUs (Intel Xeon).", "r²SCAN single point (12 atoms, 512 k-points, spin-polarised): 7.5 min on 16 vCPUs (Intel Xeon).", "Together these used 6.1 vCPU-hours."]}}